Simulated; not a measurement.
{"formula": "Sr2YAg", "space_group": "P4mm", "property": "plasma frequency and Fermi velocity", "method": {"name": "r²SCAN", "program": "The DFT code and BoltzTraP2 26.3.1", "known_error": "In our tests on 28 metals, its plasma frequencies missed the measured ones by 13% in the median and were mostly too high, most of all in the magnets Fe and FeSn, at 1.7 and 2.6 times the measured."}, "notes": ["BoltzTraP2 interpolated the bands from 200 irreducible k-points. The sums over the Fermi surface are at 300 K, without spin–orbit coupling. The plasma frequency is Drude's, unscreened. All electrons are taken to have one mean free path λ, which isn't calculated. Correlations that make electrons heavier are left out.", "These are the figures of the magnetic order that is given, and can change much with that order."], "values": {"plasma_frequency_eV": 2.02, "rms_fermi_velocity_1e5_m_per_s": 3.43, "resistivity_times_mean_free_path_1e-16_ohm_m2": 46.7, "lowest_plasma_frequency_eV": 0.4, "highest_plasma_frequency_eV": 2.46, "resistivity_times_mean_free_path_along_best_axis_1e-16_ohm_m2": 31.8, "resistivity_times_mean_free_path_along_worst_axis_1e-16_ohm_m2": 678}, "structure": {"cell": {"a": 3.829, "c": 10.191}, "sites": [["Sr", "1a", 0, 0, 0], ["Sr", "1b", 0.5, 0.5, 0.3494], ["Y", "1a", 0, 0, 0.6463], ["Ag", "1b", 0.5, 0.5, 0.7847]], "relaxed_in": "r²SCAN", "starting_structure": "a calculated one from the Alexandria database"}, "ground_state": {"method": "r²SCAN", "program": "dft", "energy_above_hull_meV_per_atom": null, "magnetic_order": "antiferromagnetic"}, "notes_on_the_results": {"notes": ["The plasma frequency is 2.46 eV in the ab plane and 0.40 along c, with a root mean square of 2.02. On their own k-mesh, these sums have 0.50 states per eV and atom at the Fermi level.", "The resistivity times λ is 31.8 × 10⁻¹⁶ Ω m² in the ab plane and 678 along c, with a harmonic mean of 46.7.", "The remaining notes are on the crystal's structure and ground state.", "Each spin is spread over several atoms or lies between them. The spin density's absolute value adds up to 1.14 μB per formula unit, and the moments within atomic spheres, without their signs, to 0.18. The state that counts as parallel spins has a net moment of 0.62 μB per formula unit, though part of that state's own spin density is opposed, so that its absolute value adds up to 1.29. DFT often gives a metal weak moments that the real one lacks, so this one's may not be real."]}, "run_times": {"this_property": ["r²SCAN single point with band energies, 5 runs (8 atoms, 784 k-points, spin-polarised): from 5.4 min (bands at 44 k-points) to 6.9 min (bands at 320 k-points) on 4 vCPUs (Intel Xeon), summing to 32 min.", "BoltzTraP2, band interpolation and Boltzmann transport, 3 runs (8 atoms, 14 bands): from 5 s (44 irreducible k-points) to 6 s (200 irreducible k-points) on 4 vCPUs (AMD EPYC), summing to 17 s.", "Together these used 2.1 vCPU-hours."]}}